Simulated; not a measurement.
{"formula": "TaRuSb", "space_group": "F-43m", "property": "point defect", "of": {"defect": "interstitial H"}, "method": {"name": "r²SCAN supercell at one k-point, searched from several starting structures in PBEsol, corrected for its size, and set against HSE06's band edges", "program": "VASP 6.6.1, with our DFT code for the band edges and the permittivity, and pydefect 0.10.1 for the correction", "known_error": "Hydrogen's levels were 0.07 eV from measured ones on average in eight semiconductors; formation energies were 0.5 eV off for Schottky and Frenkel pairs, nearly all in halides, and a like calculation of neutral oxygen vacancies was 0.8 eV off."}, "notes": ["Charges from +1 to −1 were calculated, in a supercell of 48 atoms whose images lie 10.7 Å apart. There, at one mean-value k-point, away from Γ, VASP relaxed twelve defect structures with PBEsol, and then, with r²SCAN, the best at each charge that the defect held. A relaxation stops, often at its first step in the second functional, once it is predicted to gain under 4 meV more in the first or 8 meV in the second, and that gain is counted. One that runs out of steps may have up to 50 meV left. The size correction (after Kumagai and Oba) uses a static permittivity of 30.", "This method can miss carriers that trap themselves on low-spin Co in its oxides, so it may miss one on Ru here, and a shallow level may in truth be deep.", "H₂ is taken as no richer than at 1000 K and 1 bar, and all else is at 0 K.", "Only its likeliest places were calculated, so a lower one may have been missed. Only the nearest neighbours are listed, so longer bonds may be left out."], "caution": "The crystal's structure or ground state is in some doubt; see the notes after the results.", "values": {"host_band_gap_eV": 1.29, "stable_charges": [1, 0], "transition_levels": [{"charges": "+1/0", "above_valence_band_eV": 1.29, "below_conduction_band_eV": 0.01, "kind": "shallow donor"}], "formation_energy_with_fermi_level_at_valence_band_top_eV": {"+1": 0.7, "0": 1.99, "-1": 3.62}, "formation_energy_with_fermi_level_in_mid_gap_eV": 1.34, "growth_for_these_energies": {"favours_the_defect": "most", "chemical_potentials_from_elements_at_0_K_eV": {"H": -0.71}, "in_equilibrium_with": ["H₂ gas at 1000 K and 1 bar"]}}, "structure": {"cell": {"a": 6.153}, "sites": [["Ta", "4a", 0, 0, 0], ["Ru", "4c", 0.25, 0.25, 0.25], ["Sb", "4b", 0.5, 0.5, 0.5]], "relaxed_in": "r²SCAN", "starting_structure": "a calculated one from the Materials Project"}, "ground_state": {"method": "r²SCAN", "program": "our DFT code", "energy_above_hull_meV_per_atom": 0, "magnetic_order": "none"}, "notes_on_the_results": {"notes": ["Aligned by the mean electrostatic potential, HSE06's valence-band top lies 0.28 eV below r²SCAN's, and its conduction-band bottom 0.16 eV above r²SCAN's, whose gap is 0.86 eV with the supercell's settings. These values leave out spin–orbit coupling, which narrows the ground state's gap by 0.03 eV. Unless it is said below, a deep level stays put while those edges move, so its depth changes by that edge's shift.", "The level (+1/0) is shallow: no deeper state of its electron was found by a search that began in PBEsol, and a hydrogen-like model with a calculated band mass of 0.33 free-electron masses binds it by under 0.01 eV. No negative state was found to be stable in the gap (though the crossing (+1/−1) lies only 0.17 eV inside the conduction band).", "At a charge of +1, it has 1 Ru at 1.66 Å.", "At a charge of −1 it or the atoms near it can rearrange, but the best such structure that was found misses being stable by 0.34 eV where it comes nearest: it has 4 Ta at 2.45 to 2.65 Å and 4 Sb at 2.65 to 2.79 Å.", "The remaining notes are on the crystal's structure and ground state.", "Without spin–orbit coupling, a narrow gap in r²SCAN of a compound of Sb, Te, Hg or Tl can be too wide as well as too narrow."]}, "run_times": {"this_property": ["Our DFT code, r²SCAN single point (3 atoms, 6×6×6 k-mesh): 5 s on 4 vCPUs (AMD EPYC).", "Our DFT code, HSE06 single point with band energies (3 atoms, 6×6×6 k-mesh, bands at 3 k-points): 19 s on 16 vCPUs (AMD EPYC).", "Our DFT code, r²SCAN single point with band energies (3 atoms, 7×7×7 k-mesh, bands at 4 k-points): 5 s on 4 vCPUs (AMD EPYC).", "Our DFT code, r²SCAN DFPT Γ-point phonons, permittivity and Born charges with their ground state (3 atoms, 6×6×6 k-mesh, further k-points of its own for the field's response): 13 s on 4 vCPUs (AMD EPYC).", "pydefect, finite-size charge corrections, 12 runs: 2 to 3 s each on 4 vCPUs (Intel Xeon), summing to 28 s.", "Its runs, timed or not, include those on the perfect crystal, and any on an element, but not those behind its hull of competing phases."]}}